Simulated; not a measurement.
{"fragment": "SiH3", "formula": "SiH3", "covered_by": "Si*, 21 in the cell, or 16.9 a nm²", "face": "tetragonal MoSi₂(112)", "about": "Part of a network of reactions for the thermal atomic layer deposition of MoSi2 on itself. The slab was cut from the crystal at rev-vdW-DF2's lattice (a = 3.215, c = 7.867 Å), and is 8.3 Å thick, with its lowest 57% of atoms held and Si outermost. In rev-vdW-DF2 it had the lowest surface energy of 19 endings of 9 low-index faces that aren't polar, each in its smallest cell, at chemical potentials midway between those of the film's equilibria with its two neighbouring solids. In rev-vdW-DF2's tests of this slab with Cl, CO and an adatom, a finer k-mesh than the energies' moved an energy of adsorption by up to 0.02 eV (1.8%), a wider cell (where the site was the same) by 0.03 eV (2.3%), and more held layers by 0.09 eV (7.4%), where the percentages are of those energies' mean size. Its outer atoms shift off their symmetric places, in patterns that lie within 0.02 eV a cell of one another. The film is taken to be this form of the crystal, though it may grow in another, or be amorphous.", "method": "Plane-wave PAW DFT in our DFT code. rev-vdW-DF2 made the structures and vibrations, from starts that learned potentials proposed, and r²SCAN+rVV10, optB88-vdW and RPBE are single points on those structures. optB88-vdW is close kin to rev-vdW-DF2, so their agreement shows little. RPBE has no dispersion, so it binds large fragments too weakly, to the slab and to each other. A star marks what is adsorbed. Energies are electronic, with no zero-point energy unless they say so. PET-MAD ran with D3 dispersion. The slab is Mo24Si60, with its lowest 48 atoms held, in a cell of 1.24 nm² by 27.5 Å, with a dipole correction. Its k-mesh is 2×2 shifted for structures and 3×3 for energies, which are extrapolated from a Gaussian smearing of 0.2 eV. Each energy had a search for lower electronic states. rev-vdW-DF2's also tested for a magnet, and the other methods have spin only where it found one. In a bond or a structure the slab's atoms are marked (s) and the layer's (l), and z is from the slab's highest atom under the layer alone. Atoms count as bonded within 1.22 times the sum of their covalent radii plus 0.1 Å, and hollows of different stacking aren't told apart. Wavenumbers are with the slab held still, so by the reduced mass the stretch of a bond to one of its atoms is too low, by up to about half where that atom is much the lighter. The layer is held still too, so the stretch of a heavy atom's bond to one of its light atoms can be several times too low. The layer serves as the surface. Its atoms stay near their places in the lowest arrangement found in which all touch the slab, and none of the slab's moves by over about 1.8 Å. Each energy is taken against that layer alone. Whatever the equation names is added to the whole layer. Whether such a layer would form, or last at a process's temperature, isn't tested here.", "the_layer_alone_in_rev-vdW-DF2": {"copies_by_their_bonds": {"Si to 1 Si": 10, "Si to 1 Mo and 2 Si": 5, "Si to 1 Mo and 3 Si": 2, "no bond to the slab": 2, "Si to 1 Mo and 1 Si": 1, "Si to 1 Mo and 4 Si": 1}, "contacts_of_bonding_length_between_copies": {"Si–Si": 33}, "it_rebuilds_the_face": "It moves atoms of the slab by up to about 1.6 Å."}, "known_errors": ["Against 9 binding energies of H, O and small molecules on Ru, Rh and Ir, derived from measurements, the mean absolute error was 0.33 eV (29% of the mean size) in rev-vdW-DF2, 0.49 (43%) in r²SCAN+rVV10, 0.33 (29%) in optB88-vdW and 0.29 (25%) in RPBE. In rev-vdW-DF2, all of them were too strong. RPBE's error is mostly that of NH₃ and two alkanes, which it binds too weakly or not at all. In rev-vdW-DF2, 7 differences between them of over 0.2 eV (0.61 on average) were 25% off, and 100% had the right sign. So rev-vdW-DF2 missed our pass mark (0.2 eV and 25%, with differences under 50% off and 85% right in sign). Trends between faces are barely tested. No measured case had a halogen, a precursor or a large ligand, or was on Mo or a compound.", "That check is of clean faces. Among spectators only two values were checked, water's binding among O on Ru and CO's barrier to burning among O on Rh (with 0.44 of a layer, against the measured 0.5), and the mean absolute error was 0.18 eV (20% of the mean size) in rev-vdW-DF2, 0.33 (37%) in r²SCAN+rVV10, 0.18 (21%) in optB88-vdW and 0.27 (30%) in RPBE. These are too few for a pass.", "A lower arrangement may exist. A fragment that is no step's reactant has seldom had such a start.", "Of 161 random states and tops on covered faces, a search twice as long from another seed found one lower by over 0.1 eV for 29 (18%), by 1.12 eV at most, and only a higher one for 25. It found one for 1 of the 2 that had none.", "In 14 random cases with no spin in the narrower cells, VASP's r²SCAN+rVV10 gave the saddles' heights over their two ends within 0.008 eV of this program's on average (1.0% of their mean size), and 0.04 eV at worst."], "search": "The learned potential PET-MAD relaxed 32 starts, and then 16 changes to the lowest. Another learned potential relaxed the lowest again, with more starts. DFT relaxed 3 of the proposed structures.", "reaction": "SiH4(g) → SiH3* + 0.5 H2(g)", "its_energy_eV": {"covered": {"rev-vdW-DF2": -0.9, "r²SCAN+rVV10": -1.0, "optB88-vdW": -0.92, "RPBE": -0.67, "range": "0.33 eV, 38% of their mean size (0.10 eV without RPBE)", "signs": "agree"}, "clean": {"rev-vdW-DF2": -0.78, "r²SCAN+rVV10": -0.85, "optB88-vdW": -0.8, "RPBE": -0.51}}, "rise_from_the_clean_face_eV": {"rev-vdW-DF2": -0.11, "r²SCAN+rVV10": -0.15, "optB88-vdW": -0.11, "RPBE": -0.16, "range": "0.05 eV, 38% of their mean size (0.04 eV without RPBE)", "signs": "agree"}, "in_rev-vdW-DF2": {"bonded": "Si to 1 Si", "bonded_on_the_clean_face": "Si to 1 Si", "bonds_to_the_slab_Å": {"Si1–Si(l)": [2.35]}, "own_bonds_Å": {"Si1–H2": 1.5, "Si1–H3": 1.5, "Si1–H4": 1.49}, "bader_charge_e": 0.04, "bader_charges_e": {"Si1": 1.97, "H2": -0.64, "H3": -0.65, "H4": -0.65}, "work_function_eV": {"the_layer_alone": 4.59, "with_it": 4.45}, "wavenumbers_cm-1": "51 54 100 283 472 477 835 906 910 2134 2148 2149", "structure_Å": "Si1 0.00 0.00 5.42; H2 0.92 1.14 5.70; H3 -1.30 0.24 6.12; H4 0.61 -1.26 5.96; Si(l) -0.32 -0.17 3.10"}, "doubts": ["Some of these results are doubtful; see the notes after them."], "notes_on_the_results": {"doubts": ["SiH3* moves distant atoms of the slab or the layer by up to 0.7 Å, so its energy may include a change of the face itself."]}, "run_times": ["a search for a fragment's layers with the learned potential PET-MAD (113 atoms): 2,237 s on 16 vCPUs (AMD EPYC).", "anneals by molecular dynamics, and relaxations with a learned potential, and not DFT (105 atoms): 147 s on one shared H100.", "relaxations with a learned potential, and not DFT, 2 runs (105 to 109 atoms): 1 to 11 s each on one shared H100.", "rev-vdW-DF2 relaxation of a slab in our DFT code, 8 runs (105 to 109 atoms): 75 to 279 s each on 16 vCPUs (AMD EPYC, Intel Xeon).", "rev-vdW-DF2 single point on a slab in our DFT code, with a search for lower electronic states, 6 runs (105 to 109 atoms): 18 to 253 s each on 16 vCPUs (AMD EPYC, Intel Xeon).", "a search for a fragment's poses with the learned potential PET-MAD (109 atoms): 145 s on 16 vCPUs (AMD EPYC).", "r²SCAN+rVV10 single point on a slab in our DFT code, with a search for lower electronic states, 3 runs (105 to 109 atoms): 110 to 304 s each on 16 vCPUs (AMD EPYC, Intel Xeon).", "optB88-vdW single point on a slab in our DFT code, with a search for lower electronic states, 3 runs (105 to 109 atoms): 37 to 55 s each on 16 vCPUs (AMD EPYC).", "RPBE single point on a slab in our DFT code, with a search for lower electronic states, 3 runs (105 to 109 atoms): 27 to 45 s each on 16 vCPUs (AMD EPYC, Intel Xeon).", "rev-vdW-DF2 force constants of an adsorbate by finite differences in our DFT code (109 atoms): 861 s on 16 vCPUs (Intel Xeon)."]}